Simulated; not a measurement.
{"material": "amorphous SiO₂/largely crystalline HfO₂ with an oxide layer of 50% Ca and 50% Mg", "family": "dipole layers between amorphous silica and largely crystalline hafnia", "design": {"dopant": "Mg", "codopant": "Ca", "share": 50}, "added_cations_1e14_per_cm2": {"Ca": 3.63, "Mg": 3.63}, "method": "Learned potentials made this structure. NEP89 quenched the two films, and PET-MAD relaxed them, and then, with every mass set to 25 u, melted the middle of the stack at 5000 K, held it at 3200 K for 4.5 ps, cooled it to 1400 K in 9 ps and then to 100 K, and relaxed it. r²SCAN at 500 eV (PAW, Γ point, dipole correction) then relaxed it for up to 12 steps, towards 0.12 eV/Å. Atoms tagged 0 stayed where the potentials put them, and those tagged 2 moved as one body. The undoped stacks' and crystalline oxides' values were calculated beforehand in the DFT code, with the same PAW files. A threshold shift is the vacuum step of a blank, which is the same stack with a layer of HfO₂, less this stack's.", "check_against_measurements": "This method missed its check: for six elements, differences between mean shifts were 0.32 V off, where 0.25 was allowed and predicting no change gives 0.44. That supports a large change's direction, and not its size. The other quantities are unchecked. No measured shift was compared for Ca.", "limits": "There is no silicon channel, gate metal or fixed charge, and the layer was put at the interface by hand. The potentials have no explicit long-range electrostatics. PET-MAD's energies favour large dipoles more than r²SCAN's do, so it probably exaggerates differences between layers. The slab's free faces can set its gap. The melt's height is fixed by an assumed volume for each oxide, which the added thickness mostly repeats.", "note": "This is one small glass. Its step scatters from glass to glass by 0.6 to 1.2 V, depending on the layer, so only the mean of many is a prediction. A state's shares are as the DFT code divides it among the atoms, and another division would give other shares.", "zero_of_the_shifts": "The blank only adds HfO₂ to HfO₂, which should shift nothing, yet its vacuum step lies 0.26 ± 0.05 V from that of the stack with no layer, for an unknown cause. So the zero of these shifts is unsure by about that much, and those from the blank were mostly more negative than the measured ones.", "threshold_shift_of_all_cells_V": {"mean": -0.598, "standard_error": 0.076, "cells": 128, "mean_from_the_stack_with_no_layer": -0.333}, "r2SCAN": {"vacuum_step_hafnia_less_silica_eV": -1.796, "slab_gap_eV": 3.016, "highest_filled_state_shares": {"O": 0.95, "Si": 0.04, "Hf": 0.0, "Mg": 0.01, "Ca": 0.0}, "lowest_empty_state_shares": {"O": 0.39, "Si": 0.0, "Hf": 0.61, "Mg": 0.0, "Ca": 0.0}, "threshold_shift_V": 0.427, "largest_force_left_eV_per_angstrom": 0.103, "dopants": {"Ca": {"effective_coordination_number": 5.43, "oxygen_bond_angstrom": 2.393, "share_of_its_oxygens_on_Si": 0.74, "share_of_its_oxygens_on_Hf": 0.32}, "Mg": {"effective_coordination_number": 4.28, "oxygen_bond_angstrom": 2.01, "share_of_its_oxygens_on_Si": 0.67, "share_of_its_oxygens_on_Hf": 0.44}}, "Si_O_Si_bridges": 39, "oxygens_on_one_Si": 18, "O_O_bonds": 0}, "structure_from_the_learned_potentials": {"cell_angstrom": [10.5, 10.5, 28.0], "elements": "O O Si O O O O Si Si O O Si O O O Si O O Si Si Si O O Si O O O Si O O Si Si O O O O O Si Si O O O Si Si O O Si O O Si O O O O O O O O O Si O Si Si O O O O Si Si O O Si Hf O O O Hf Hf O O O Hf O Hf O Hf Hf O O Hf Hf O O O O Hf O O O O Hf Hf O Hf Hf O O O O O O O O O Hf Hf Hf Hf O O O O O Hf O O Hf O O O O Hf O O O Hf Hf O O O Hf O O O Mg Mg O O O Mg Ca Ca O Ca O Mg Ca O O O", "tags": "1000101110101100011011011111001100111011010100010001010111100101000010001122121211112122222221222112121221121122111212221221111111121222112212211111111111111111", "positions_angstrom": [[10.464, 3.588, 10.197], [0.514, 7.755, 7.908], [7.578, 5.099, 5.946], [5.448, 2.96, 7.301], [9.712, 1.498, 11.627], [6.96, 9.418, 5.729], [9.189, 7.748, 11.472], [9.222, 4.634, 10.25], [2.798, 0.454, 9.49], [1.35, 4.02, 5.362], [8.427, 1.326, 15.26], [0.034, 3.964, 6.347], [1.409, 1.1, 10.096], [3.54, 9.546, 13.169], [3.249, 5.728, 5.592], [6.077, 6.374, 8.2], [7.47, 6.648, 5.373], [9.603, 6.039, 9.393], [0.532, 2.272, 11.09], [3.808, 7.034, 6.356], [6.601, 3.156, 10.232], [7.883, 3.979, 9.614], [5.039, 7.69, 5.528], [9.623, 0.212, 14.972], [9.763, 6.613, 13.796], [7.187, 1.601, 10.159], [0.472, 1.189, 15.01], [0.856, 6.345, 13.812], [6.71, 7.757, 7.633], [0.316, 5.029, 7.538], [7.879, 0.48, 9.179], [4.471, 0.049, 12.157], [4.504, 6.445, 7.73], [2.979, 3.756, 7.433], [6.018, 10.131, 12.497], [3.783, 10.37, 10.671], [8.846, 5.145, 11.752], [4.164, 3.02, 8.258], [8.748, 6.599, 12.51], [1.561, 2.721, 12.174], [4.05, 3.232, 5.11], [1.726, 6.216, 9.678], [5.555, 2.891, 5.694], [5.383, 7.274, 15.448], [9.461, 0.794, 8.541], [3.743, 1.508, 8.666], [9.966, 0.881, 7.011], [8.145, 9.619, 9.961], [0.534, 10.145, 6.698], [2.902, 4.169, 5.842], [2.411, 9.718, 8.438], [6.374, 6.482, 9.777], [6.595, 4.036, 5.182], [4.255, 4.41, 13.683], [0.008, 2.388, 6.734], [4.371, 7.285, 14.161], [1.738, 7.752, 13.899], [3.432, 4.76, 11.112], [3.235, 7.266, 11.756], [0.559, 6.25, 8.549], [9.084, 4.483, 5.781], [3.209, 7.961, 13.234], [1.488, 8.949, 7.352], [5.118, 3.491, 9.558], [8.576, 0.774, 6.201], [6.12, 1.372, 5.519], [6.996, 5.216, 7.482], [7.029, 0.372, 6.455], [2.382, 5.924, 11.179], [2.605, 8.134, 6.466], [6.599, 0.377, 8.08], [6.583, 7.89, 6.009], [1.494, 1.873, 16.521], [2.659, 9.154, 19.152], [6.39, 5.559, 22.882], [1.471, 0.311, 21.076], [4.171, 4.054, 18.753], [2.582, 9.058, 21.358], [5.81, 5.727, 15.739], [9.247, 3.809, 20.878], [6.448, 3.453, 11.794], [1.525, 5.451, 17.099], [2.129, 7.4, 17.279], [9.374, 3.896, 18.607], [3.947, 2.061, 22.847], [1.206, 9.222, 17.312], [10.495, 0.307, 22.463], [4.001, 0.311, 20.882], [9.196, 2.06, 22.838], [2.584, 2.06, 21.367], [7.832, 5.558, 21.354], [9.194, 5.563, 22.834], [6.391, 9.054, 22.883], [3.244, 2.1, 19.062], [1.138, 2.059, 22.89], [5.246, 0.305, 22.467], [3.998, 3.808, 20.883], [3.35, 4.624, 16.963], [10.372, 8.796, 18.712], [6.717, 3.806, 21.075], [3.875, 7.328, 18.68], [5.245, 7.306, 22.461], [8.165, 3.759, 17.083], [5.245, 3.807, 22.468], [7.833, 2.058, 21.36], [5.228, 5.803, 18.776], [2.672, 5.572, 19.215], [1.468, 3.809, 21.077], [4.744, 7.834, 16.86], [7.884, 0.134, 17.366], [9.245, 7.307, 20.871], [6.718, 0.307, 21.073], [8.067, 5.416, 19.255], [5.194, 9.025, 18.99], [4.64, 3.883, 15.442], [10.493, 3.808, 22.466], [6.554, 9.061, 17.507], [2.582, 5.56, 21.361], [1.137, 5.561, 22.884], [9.249, 0.312, 20.876], [10.336, 5.82, 18.189], [3.996, 7.306, 20.876], [6.39, 2.055, 22.887], [3.949, 0.218, 18.635], [8.465, 2.065, 19.147], [0.66, 3.498, 17.488], [9.264, 0.165, 18.798], [7.596, 7.29, 17.421], [4.237, 1.484, 12.801], [3.161, 2.428, 15.615], [2.712, 0.087, 16.887], [10.493, 7.308, 22.458], [7.928, 9.045, 19.277], [1.464, 7.309, 21.066], [3.948, 9.056, 22.833], [7.832, 9.057, 21.353], [7.102, 1.994, 16.718], [8.997, 9.992, 13.624], [6.716, 7.308, 21.065], [1.139, 9.055, 22.883], [9.024, 7.244, 18.782], [9.197, 9.059, 22.828], [3.946, 5.561, 22.838], [5.652, 3.379, 17.584], [8.001, 7.678, 9.887], [3.368, 3.212, 12.393], [7.234, 6.951, 12.962], [5.421, 0.477, 17.222], [0.48, 0.731, 17.973], [7.237, 8.885, 13.496], [7.557, 1.672, 12.81], [5.49, 5.551, 12.025], [6.412, 8.572, 15.297], [9.976, 9.821, 11.491], [10.195, 9.509, 15.985], [6.773, 5.361, 17.535], [4.334, 0.606, 15.03], [5.972, 2.354, 15.12], [1.24, 5.735, 12.345], [1.188, 5.515, 15.158]]}, "structure_after_r2SCAN": {"cell_angstrom": [10.5, 10.5, 28.0], "elements": "O O Si O O O O Si Si O O Si O O O Si O O Si Si Si O O Si O O O Si O O Si Si O O O O O Si Si O O O Si Si O O Si O O Si O O O O O O O O O Si O Si Si O O O O Si Si O O Si Hf O O O Hf Hf O O O Hf O Hf O Hf Hf O O Hf Hf O O O O Hf O O O O Hf Hf O Hf Hf O O O O O O O O O Hf Hf Hf Hf O O O O O Hf O O Hf O O O O Hf O O O Hf Hf O O O Hf O O O Mg Mg O O O Mg Ca Ca O Ca O Mg Ca O O O", "tags": "1000101110101100011011011111001100111011010100010001010111100101000010001122121211112122222221222112121221121122111212221221111111121222112212211111111111111111", "positions_angstrom": [[10.48, 3.583, 10.121], [0.514, 7.755, 7.908], [7.578, 5.099, 5.946], [5.448, 2.96, 7.301], [9.692, 1.498, 11.532], [6.96, 9.418, 5.729], [9.161, 7.741, 11.402], [9.234, 4.616, 10.2], [2.787, 0.452, 9.456], [1.35, 4.02, 5.362], [8.406, 1.368, 15.069], [0.034, 3.964, 6.347], [1.405, 1.098, 10.059], [3.509, 9.533, 13.055], [3.249, 5.728, 5.592], [6.077, 6.374, 8.2], [7.47, 6.648, 5.373], [9.611, 6.037, 9.379], [0.517, 2.269, 11.029], [3.808, 7.034, 6.356], [6.619, 3.164, 10.198], [7.9, 3.963, 9.554], [5.039, 7.69, 5.528], [9.55, 0.213, 14.751], [9.751, 6.62, 13.701], [7.186, 1.605, 10.145], [0.427, 1.139, 14.788], [0.835, 6.322, 13.655], [6.71, 7.757, 7.633], [0.316, 5.029, 7.538], [7.877, 0.489, 9.166], [4.463, 0.017, 12.03], [4.504, 6.445, 7.73], [2.979, 3.756, 7.433], [5.99, 10.09, 12.359], [3.775, 10.293, 10.574], [8.866, 5.117, 11.703], [4.164, 3.02, 8.258], [8.729, 6.58, 12.427], [1.532, 2.732, 12.12], [4.05, 3.232, 5.11], [1.769, 6.231, 9.585], [5.555, 2.891, 5.694], [5.323, 7.211, 15.208], [9.461, 0.794, 8.541], [3.743, 1.508, 8.666], [9.966, 0.881, 7.011], [8.132, 9.619, 9.928], [0.534, 10.145, 6.698], [2.902, 4.169, 5.842], [2.411, 9.718, 8.438], [6.378, 6.468, 9.772], [6.595, 4.036, 5.182], [4.198, 4.395, 13.493], [0.008, 2.388, 6.734], [4.362, 7.209, 13.891], [1.725, 7.725, 13.761], [3.432, 4.752, 10.978], [3.188, 7.3, 11.578], [0.559, 6.25, 8.549], [9.084, 4.483, 5.781], [3.178, 7.951, 13.066], [1.488, 8.949, 7.352], [5.13, 3.484, 9.546], [8.576, 0.774, 6.201], [6.12, 1.372, 5.519], [6.996, 5.216, 7.482], [7.029, 0.372, 6.455], [2.392, 5.917, 11.064], [2.605, 8.134, 6.466], [6.599, 0.377, 8.08], [6.583, 7.89, 6.009], [1.41, 1.833, 16.312], [2.443, 9.103, 18.861], [6.137, 5.502, 22.561], [1.218, 0.254, 20.755], [4.006, 3.992, 18.461], [2.329, 9.001, 21.037], [5.718, 5.662, 15.506], [8.995, 3.752, 20.556], [6.48, 3.482, 11.753], [1.378, 5.382, 16.895], [1.97, 7.338, 17.009], [9.2, 3.856, 18.3], [3.695, 2.004, 22.525], [1.063, 9.156, 17.039], [10.243, 0.25, 22.142], [3.748, 0.254, 20.561], [8.944, 2.003, 22.516], [2.332, 2.003, 21.046], [7.579, 5.501, 21.033], [8.942, 5.506, 22.512], [6.139, 8.997, 22.561], [3.017, 2.045, 18.724], [0.886, 2.002, 22.569], [4.994, 0.248, 22.146], [3.746, 3.751, 20.562], [3.222, 4.579, 16.69], [10.169, 8.731, 18.393], [6.465, 3.749, 20.754], [3.694, 7.272, 18.374], [4.992, 7.248, 22.139], [8.03, 3.753, 16.771], [4.993, 3.75, 22.147], [7.581, 2.001, 21.039], [5.031, 5.751, 18.523], [2.455, 5.503, 18.908], [1.216, 3.752, 20.756], [4.592, 7.766, 16.572], [7.756, 0.027, 17.023], [8.993, 7.25, 20.55], [6.465, 0.25, 20.752], [7.868, 5.36, 18.954], [4.98, 8.954, 18.713], [4.555, 3.816, 15.222], [10.24, 3.751, 22.144], [6.378, 9.019, 17.245], [2.329, 5.503, 21.039], [0.885, 5.504, 22.563], [8.997, 0.255, 20.554], [10.137, 5.767, 17.89], [3.743, 7.249, 20.555], [6.138, 1.998, 22.565], [3.764, 0.158, 18.354], [8.234, 2.001, 18.771], [0.511, 3.44, 17.263], [9.097, 0.094, 18.479], [7.391, 7.226, 17.146], [4.217, 1.467, 12.63], [3.081, 2.371, 15.408], [2.581, 0.01, 16.612], [10.24, 7.251, 22.136], [7.718, 8.999, 18.969], [1.212, 7.252, 20.744], [3.696, 8.999, 22.511], [7.579, 9.0, 21.031], [7.014, 1.946, 16.506], [8.894, 10.016, 13.418], [6.463, 7.251, 20.744], [0.887, 8.998, 22.561], [8.832, 7.184, 18.467], [8.944, 9.002, 22.507], [3.694, 5.504, 22.517], [5.536, 3.328, 17.37], [7.977, 7.689, 9.823], [3.346, 3.188, 12.224], [7.21, 6.908, 12.866], [5.289, 0.444, 17.022], [0.337, 0.663, 17.713], [7.206, 8.857, 13.31], [7.52, 1.668, 12.722], [5.48, 5.554, 11.912], [6.315, 8.535, 15.08], [9.97, 9.826, 11.365], [10.074, 9.463, 15.715], [6.605, 5.298, 17.294], [4.236, 0.563, 14.84], [5.893, 2.285, 14.912], [1.218, 5.734, 12.189], [1.147, 5.433, 14.951]]}, "run_times": ["melt and quench of 2 cells with the learned potential PET-MAD, 64 runs (160 atoms): 2,110 to 10,808 s each on 4 vCPUs (AMD EPYC, Intel Xeon).", "r²SCAN relaxation, 128 runs (160 atoms): 82 to 822 s each on 16 vCPUs (AMD EPYC, Intel Xeon).", "HSE06 single point, 4 runs (160 atoms): 378 to 899 s each on 16 vCPUs (AMD EPYC, Intel Xeon)."]}